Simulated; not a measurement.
{"formula": "MnNi3", "space_group": "Pm-3m", "property": "magnetocrystalline anisotropy and orbital moments", "method": {"name": "r²SCAN with spin–orbit coupling, by second variation with a local stand-in for r²SCAN's exchange–correlation kernel in the spins' response", "program": "dft", "known_error": "We haven't tested its orbital moments against measurements."}, "notes": ["Orbital moments are means over a site's atoms, within atomic spheres, in second variation, and positive where parallel to the atom's spin.", "The finest k-mesh has 864 points, with 38 empty bands and a smearing of 0.1 eV.", "The remaining notes are on the crystal's structure and ground state.", "r²SCAN can give a metal moments that are too large, or that the real one lacks, and can choose the wrong order."], "values": {"anisotropy_constant_MJ_per_m3": null, "spin_magnetisation_T": 1.46, "orbital_moments_μB": {"spins along a": {"Mn": 0.006, "Ni": 0.034}}}, "measured": ["Measured: saturation magnetisation 1.11 T (Cu3Au type, ordered, annealed near 400 C, low temperature, approximate).", "Measured: saturation magnetisation 1 T (L1_2).", "Measured: saturation magnetisation 1.09 T (Cu3Au(L1_2) type, ordered, extrapolated to 0 K, highest reported value)."], "structure": {"cell": {"a": 3.549}, "sites": [["Mn", "1a", 0, 0, 0], ["Ni", "3c", 0, 0.5, 0.5]], "relaxed_in": "r²SCAN", "starting_structure": "a measured one from the Crystallography Open Database"}, "ground_state": {"method": "r²SCAN", "program": "dft", "energy_above_hull_meV_per_atom": 0, "magnetic_order": "ferromagnetic"}, "notes_on_the_results": {"notes": ["Spin–orbit coupling is added to the collinear state by second variation. In r²SCAN the spin moments within atomic spheres are Mn 3.55, Ni 0.74 μB.", "The crystal and its order are cubic, so to second order in the coupling no direction is favoured. The fourth-order constant that is left isn't calculated. In a metal it is usually some hundredths of a MJ/m³, but can be much more where an atom has a large orbital moment."]}, "run_times": {"this_property": ["r²SCAN single point with force-theorem magnetic anisotropy (4 atoms, 864 k-points, spin-polarised): 18 s on 4 vCPUs (AMD EPYC)."]}}